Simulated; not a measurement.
{"formula": "LaPd2InGa2", "space_group": "P-3m1", "property": "electric field gradients and quadrupole couplings", "method": {"name": "r²SCAN", "program": "our DFT code", "known_error": "In our tests on 74 crystals, 83 quadrupole couplings of various elements lay typically 10% from the measured ones, and within 25% four times in five, though small ones can be far off."}, "notes": ["The gradients are for atoms at rest. Vzz is the tensor's principal value of largest size. A coupling is the size of eQVzz/h, for the isotope's tabulated quadrupole moment Q (Stone, IAEA, INDC(NDS)-0833, 2021).", "Spin–orbit coupling is left out, which can move the gradients at and beside In. In our tests it moved some heavy elements' by next to nothing, and Bi's in Bi₂Se₃ by over half.", "The gradient at Pd is what is left of large parts that cancel. In our repeats of gradients over 0.3 × 10²¹ V/m² that passed our other checks, our DFT code's and VASP's sizes differed by over a quarter at 3 of 36 sites of Pd and 12 of 55 of Pt."], "caution": "Some of these results are doubtful; see the notes after them.", "values": {"sites": {"La": {"Vzz_1e21_V_per_m2": -0.32, "asymmetry": 0.0, "isotope": "139La", "quadrupole_coupling_size_MHz": 1.6, "highest_NQR_line_MHz": 0.343}, "Pd": {"Vzz_1e21_V_per_m2": 0.61, "asymmetry": 0.0, "isotope": "105Pd", "quadrupole_coupling_size_MHz": 9.77, "highest_NQR_line_MHz": 2.93}, "In": {"Vzz_1e21_V_per_m2": 4.68, "asymmetry": 0.0, "isotope": "115In", "quadrupole_coupling_size_MHz": 87.3, "highest_NQR_line_MHz": 14.5}, "Ga": {"Vzz_1e21_V_per_m2": 2.64, "asymmetry": 0.0, "Vzz_axis": "along c (towards a neighbouring Pd)", "isotope": "69Ga", "quadrupole_coupling_size_MHz": 10.9, "highest_NQR_line_MHz": 5.47}}}, "structure": {"cell": {"a": 4.399, "c": 7.244}, "sites": [["La", "1a", 0, 0, 0], ["Pd", "2d", "1/3", "2/3", 0.3413], ["In", "1b", 0, 0, 0.5], ["Ga", "2d", "1/3", "2/3", 0.7302]], "relaxed_in": "r²SCAN", "starting_structure": "a calculated one from the Alexandria database"}, "ground_state": {"method": "r²SCAN", "program": "our DFT code", "energy_above_hull_meV_per_atom": 71, "magnetic_order": "none"}, "notes_on_the_results": {"notes": ["By Löwdin's projections, Ga's p orbital along the axis of Vzz holds 0.74 electrons, and the two across it 0.75 each on average. These counts move charge from anions to cations, so they compare only between sites with like neighbours, and to about 0.03 electron. In our tests an imbalance of under 0.2 electron followed the gradient poorly.", "At La, Pd and In, a coarser mesh of k-points may change the gradient by up to a quarter, or by 0.04 × 10²¹ V/m² where it is small."]}, "run_times": {"this_property": ["Our DFT code, r²SCAN single point with electric field gradients (6 atoms, 3,600 k-points): 17 s on 16 vCPUs (AMD EPYC).", "Our DFT code, r²SCAN single point with electric field gradients (6 atoms, 1,944 k-points): 17 s on 4 vCPUs (AMD EPYC).", "Our DFT code, r²SCAN single point (6 atoms, 847 k-points): 11 s on 4 vCPUs (AMD EPYC).", "Together these used 6.4 vCPU-minutes."]}}